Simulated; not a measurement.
{"formula": "C6H18Cl4N2Pt", "space_group": "P2_1/c", "property": "relaxed structure and formation energy", "method": {"name": "r²SCAN+rVV10", "program": "dft", "known_error": "On molecular and organic crystals with hydrogen in our tests, none with a Hubbard U, it put 14 formation energies 0.1 eV per atom below their measured enthalpies, and made volumes 5% too small, on average. Its competing phases and elements may have used any of our builds. Put on one zero, their energies agreed within 0.13 meV per atom in nine of ten, but about one magnetic run in fifty ended in another state."}, "notes": ["The values with spin–orbit coupling rest on a further run, with no atom moved. All the others leave it out.", "The hull is built from a list of measured and predicted phases of these elements, in the same method. Most of those were relaxed by a learned potential and then loosely by DFT, which in a few left the potential's cell as it was.", "In our tests the cohesive energies of 22 transition metals missed by 0.4 eV per atom on average, and a compound carries its elements' errors in proportion.", "The formation energy leaves out zero-point energy, which matters with so much hydrogen, and in our tests those of compounds rich in N–H bonds lay 0.06 to 0.19 eV per atom below their measured enthalpies.", "The cohesive energy is relative to free atoms, and not to free molecules.", "An organic compound can lie far above the hull and still keep, since its bonds change only over high barriers.", "The groups are judged by their atoms' distances, and leave out bonds to metals.", "A label such as H1 counts that element's sites, in the structure's order.", "The formation energy is relative to N₂ molecules, H₂ molecules, fcc Pt, graphite and Cl₂ molecules.", "Our list of phases has no other structure of this formula, so none was compared.", "In a crystal of molecules, the gap in r²SCAN+rVV10 was typically 35 to 45% narrower than by G₀W₀ in our tests."], "caution": "Some of these results are doubtful; see the notes after them.", "values": {"formation_energy_eV_per_atom": -0.368, "energy_above_hull_meV_per_atom": 79, "cohesive_energy_eV_per_atom": 3.89, "band_gap_eV": 2.39, "gap_is_direct": false, "least_direct_gap_eV": 2.44, "density_g_per_cm3": 2.43, "volume_Å3_per_atom": 10.04, "magnetic_order": "none", "formation_energy_with_spin_orbit_eV_per_atom": -0.37, "band_gap_with_spin_orbit_eV": 2.34, "least_direct_gap_with_spin_orbit_eV": 2.38, "covalent_groups_of_non_metals_per_formula_unit": {"C3H9N": 2}, "dimensions_of_bonding": 0, "is_polar": false, "nearest_neighbours_Å": {"N–H": 1.02, "H–C": 1.09, "N–Pt": 2.08, "Pt–Cl": 2.32}, "neighbours": {"N": "2 H at 1.02 and 1.03 Å (105° apart), 1 C at 1.50 Å and 1 Pt at 2.08 Å (C–N–Pt 124°)", "H1 and H2": "1 N at 1.02 to 1.03 Å, facing 1 Cl at 2.33 to 2.44 Å (N–H···Cl 151 to 164°)", "H3, H4, H5, H6, H7, H8 and H9": "1 C at 1.09 Å", "Pt": "2 N at 2.08 Å (180° apart) and 4 Cl (2 at 2.32 and 2 at 2.33 Å) [PtN₂Cl₄ octahedron, angles 84 to 96°]", "C1": "1 H at 1.09 Å, 1 N at 1.50 Å and 2 C at 1.52 Å", "C2 and C3": "3 H at 1.09 Å and 1 C at 1.52 Å", "Cl1 and Cl2": "1 Pt at 2.32 to 2.33 Å"}, "lowest_mixture_of_other_formulas": [{"formula": "CH4", "space_group": "I-43m", "share_of_atoms": 0.403, "formation_energy_eV_per_atom": -0.258, "structure_is_from": "the Materials Project"}, {"formula": "(NH4)2PtCl6", "space_group": "P2_1/c", "share_of_atoms": 0.274, "formation_energy_eV_per_atom": -0.754, "structure_is_by_analogy": true}, {"formula": "NH4Cl", "space_group": "P-43m", "share_of_atoms": 0.194, "formation_energy_eV_per_atom": -0.706, "structure_is_from": "the Materials Project"}, {"formula": "C", "share_of_atoms": 0.113}, {"formula": "Pt", "share_of_atoms": 0.016}], "energy_above_that_mixture_meV_per_atom": 79}, "measured": ["Measured at 293 K: a = 8.889 Å, b = 8.946 Å, c = 8.325 Å and β = 93.87° (Kirik and Starkov, Acta Crystallographica E, 2007; COD 2213870). The relaxed volume is 5.8% smaller. In the measured cell, the relaxed fractional coordinates put the farthest atom 0.57 Å from its measured place.", "Measured: volume 10.65 Å³/atom (293 K, diffraction)."], "structure": {"cell": {"a": 8.718, "b": 8.694, "c": 8.236, "beta": 94.7}, "sites": [["N", "4e", 0.1299, 0.0176, 0.7999], ["H", "4e", 0.0882, 0.1136, 0.7391], ["H", "4e", 0.0949, 0.5736, 0.227], ["H", "4e", 0.3147, 0.5336, 0.0568], ["H", "4e", 0.3008, 0.1666, 0.5938], ["H", "4e", 0.3469, 0.6514, 0.4981], ["H", "4e", 0.3275, 0.7223, 0.2958], ["H", "4e", 0.3356, 0.1177, 0.8944], ["H", "4e", 0.4758, 0.068, 0.6473], ["H", "4e", 0.496, 0.6214, 0.3672], ["Pt", "2a", 0, 0, 0], ["C", "4e", 0.3021, 0.0236, 0.8111], ["C", "4e", 0.3506, 0.059, 0.6414], ["C", "4e", 0.3715, 0.6272, 0.3731], ["Cl", "4e", -0.0359, 0.2354, 0.4956], ["Cl", "4e", 0.2045, 0.464, 0.6975]], "relaxed_in": "r²SCAN+rVV10", "before_relaxation": {"source": "a measured one from the Crystallography Open Database", "space_group": "P2_1/c", "cell": {"a": 8.889, "b": 8.946, "c": 8.325, "beta": 93.87}, "sites": [["N", "4e", 0.124, 0.02, 0.8], ["H", "4e", 0.0845, 0.105, 0.7409], ["H", "4e", 0.1007, 0.566, 0.234], ["H", "4e", 0.3062, 0.5023, 0.069], ["H", "4e", 0.3072, 0.1685, 0.611], ["H", "4e", 0.3249, 0.6513, 0.4562], ["H", "4e", 0.3274, 0.6904, 0.2729], ["H", "4e", 0.3287, 0.1102, 0.8885], ["H", "4e", 0.4531, 0.0725, 0.6467], ["H", "4e", 0.4681, 0.6152, 0.3633], ["Pt", "2a", 0, 0, 0], ["C", "4e", 0.295, 0.036, 0.811], ["C", "4e", 0.345, 0.072, 0.644], ["C", "4e", 0.36, 0.62, 0.355], ["Cl", "4e", 0.014, 0.2429, 0.517], ["Cl", "4e", 0.2013, 0.527, 0.6921]]}}, "notes_on_the_results": {"notes": ["DFT reaches this structure both by itself and after a learned potential has taken the relaxation's first steps. No distortion of lower symmetry was looked for, except any that an order of spins or orbitals brings, so the crystal may be unstable against one.", "The crystal's relaxation moved far from the starting structure.", "Its volume ends 6% smaller than in the measured structure from which it began. The calculation leaves out thermal and zero-point expansion.", "The strongest bonds, judged by their lengths, form separate PtC₆N₂H₁₈Cl₄ groups, and the shortest contact between those is H–Cl at 2.33 Å. Between atoms other than H it is N–Cl at 3.33 Å.", "The relaxed crystal is itself among the listed phases, and the Materials Project or the COD lists a sample in its space group.", "No moments survive from a start with parallel spins.", "The band gap is indirect, from the zone-boundary point k = (0.5, 0.5, −0.5) to Γ. The least direct gap lies at Γ. Here k is in the reciprocal axes of the conventional cell."]}, "run_times": {"relaxation_and_ground_state": ["The learned potential PET-MAD, first guess at the structure, which DFT may not use (62 atoms): 27 s on 4 vCPUs (AMD EPYC).", "r²SCAN+rVV10 single point, 3 runs (62 atoms): from 8 s (12 k-points) to 22 s (16 k-points, spin-polarised) on 16 vCPUs (Intel Xeon), summing to 49 s.", "r²SCAN+rVV10 relaxation, 4 runs (62 atoms): from 6 s (12 k-points, 3 steps) to 32 s (16 k-points, 10 steps) on 16 vCPUs, summing to 74 s.", "r²SCAN+rVV10 single point with band energies, 3 runs (62 atoms, 3×3×3 k-mesh): from 8 s (bands at 24 k-points) to 15 s (bands at 75 k-points) on 16 vCPUs, summing to 33 s.", "r²SCAN+rVV10+SOC single point with band energies (62 atoms, 12 k-points, bands at 11 k-points): 21 s on 16 vCPUs (Intel Xeon).", "Together these used 49 vCPU-minutes."]}}